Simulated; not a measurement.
{"formula": "Ca3Sn2S7", "space_group": "Pbam", "property": "refractive index and optical absorption", "method": {"name": "r²SCAN by independent particles, moved to HSE06's gap, without excitons, local fields, phonons or spin–orbit coupling", "program": "dft", "known_error": "In our tests on 54 crystals with direct gaps over 1.2 eV, it missed the refractive index measured below the gap by 3% on average, while Abbe numbers were about a quarter too high, and absorption near the edge was often only half the measured."}, "notes": ["The onsets share the error of HSE06's gap. In our tests on 150 semiconductors to which it gave 1 to 4 eV, HSE06 missed the measured gap by 0.3 eV on average, and was up to about 1 eV too narrow in ionic ones."], "caution": "Some of these results are doubtful; see the notes after them.", "values": {"refractive_index_at_long_wavelengths": 2.52, "electronic_permittivity": 6.33, "refractive_index_at_589_nm": 2.78, "refractive_index_at_589_nm_by_polarisation": {"along a": 2.89, "along b": 2.79, "along c": 2.65}, "birefringence_at_long_wavelengths": 0.175, "birefringence_at_589_nm": 0.246, "abbe_number": null, "onset_of_direct_absorption_at_1_per_μm_eV": 1.86, "onset_above_band_gap_eV": 0.42, "onset_of_direct_absorption_at_10_per_μm_eV": 2.92, "direct_absorption_at_589_nm_per_μm": 3.0, "efficiency_of_an_ideal_solar_cell_0.5_μm_thick_by_direct_absorption_percent": 19.5}, "structure": {"cell": {"a": 11.305, "b": 12.496, "c": 3.857}, "sites": [["Ca", "2a", 0, 0, 0], ["Ca", "4g", 0.1132, 0.3469, 0], ["Sn", "4h", 0.2146, 0.6052, 0.5], ["S", "2d", 0, 0.5, 0.5], ["S", "4g", 0.1435, 0.7082, 0], ["S", "4h", 0.0815, 0.1767, 0.5], ["S", "4h", 0.2054, 0.9285, 0.5]], "relaxed_in": "r²SCAN", "starting_structure": "a calculated one from the Alexandria database"}, "ground_state": {"method": "r²SCAN", "program": "dft", "energy_above_hull_meV_per_atom": 78, "magnetic_order": "none"}, "notes_on_the_results": {"notes": ["Every transition is moved up by 0.53 eV, which makes the least direct gap 1.59 eV, as in HSE06. The band gap in HSE06 is 1.44 eV, and without phonons nothing is absorbed between the two.", "The transition across r²SCAN's least direct gap, at Γ, is weak: its Kane energy 2|p|²/m is 0.15 eV, as a mean over polarisations (0.00 along a, 0.00 along b and 0.46 along c). The first transition at that point whose mean Kane energy is 1 eV or more lies 0.25 eV higher.", "Some polarisation reaches 1 per μm at 1.83 eV, and at 2.04 eV all of them do, a spread of 0.21 eV. By axis, it is first reached at 1.83 eV along a, 1.86 eV along b and 2.04 eV along c.", "Up to 9 eV, the mean ε₂, smoothed by 0.1 eV, has a peak of 12 at 6.1 eV.", "Light of 589 nm lies above the direct gap, so the index there is the real part of a complex one, which we haven't tested and which can change fast with the wavelength. The mean index rises by 0.0390 from 656 to 486 nm, for an Abbe number of 45.6, which doesn't count, since the crystal absorbs at or near those wavelengths.", "Sunlight (AM1.5G) offers 31.3 mA/cm² above the band gap of 1.44 eV, of which a film 500 nm thick on a mirror, with no reflection at its front, absorbs 18.8 by direct transitions. With only the radiative loss of a perfect absorber with that gap, a film's efficiency would be 19.5%.", "The remaining notes are on the crystal's structure and ground state.", "Another structure of this formula, one from the Materials Project in space group Ima2, lies 42 meV per atom below the crystal.", "At its size, the gap in r²SCAN is typically 20 to 40% too narrow, by our tests, and can be under half the real one."]}, "run_times": {"this_property": ["HSE06 single point with band energies (24 atoms, 32 k-points, bands at 1 k-point): 24 s on 32 vCPUs (Intel Xeon).", "r²SCAN single point with independent-particle optics (24 atoms, 72 k-points, 232 bands, k·p interpolation between the k-points): 44 s on 16 vCPUs (AMD EPYC).", "r²SCAN single point with independent-particle optics (24 atoms, 72 k-points, 1 k-point for the optics, 65 empty bands): 13 s on 16 vCPUs (AMD EPYC).", "Together these used 28 vCPU-minutes."]}}